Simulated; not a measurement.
{"material": "amorphous C₆₇Si₃₃ at 2.208 g/cm³", "nominal_atomic_percent": {"C": 67.0, "Si": 33.0}, "how_its_cells_were_made": "Learned potentials (NEPs) cooled 6 melts of about 100 atoms (starting temperature 3200 to 3900 K) at 28 to 480 K/ps, at the stated density. Of several coolings of each, the amorphous one of lowest energy was annealed by the learned potential PET-MAD. The amorphous ones were 4 from NEP89 and 1 from the NEP fitted to PBEsol. VASP, in r²SCAN+rVV10 without spin, then relaxed each glass's atoms at 0 K. Springs hindered gas molecules from forming while it was hot. The density is an input. So fast a quench leaves far more dangling bonds than a real film has, and the composition may really crystallise or unmix.", "remarks": ["Some of these results are doubtful; see the notes after them."], "cell": "Number 4 of 4. One cell's values scatter about the glass's.", "atoms_in_the_cell": {"C": 67, "Si": 33}, "structure": {"method": "A learned potential's quench, last relaxed in r²SCAN+rVV10 by our DFT code.", "cubic_cell_side_angstrom": 10.92, "positions_angstrom": {"C": [[1.57, 1.36, 10.37], [9.39, 5.78, 5.8], [7.71, 3.65, 6.67], [8.34, 1.84, 0.45], [6.29, 7.66, 6.93], [2.88, 9.67, 1.8], [5.33, 7.03, 7.83], [6.97, 1.78, 8.3], [10.17, 0.37, 6.82], [1.16, 7.07, 3.78], [6.26, 0.89, 3.56], [6.15, 0.25, 6.16], [10.21, 6.85, 5.35], [7.79, 3.97, 5.27], [3.36, 7.1, 4.74], [7.23, 3.22, 4.19], [10.07, 0.71, 5.51], [5.48, 3.21, 10.57], [9.67, 8.45, 7.2], [9.02, 2.66, 1.58], [9.32, 10.69, 1.59], [9.5, 0.56, 4.22], [5.73, 6.31, 8.94], [10.55, 7.95, 6.28], [10.16, 5.95, 1.54], [4.04, 9.05, 1.59], [4.3, 7.34, 5.77], [7.62, 6.81, 0.17], [1.73, 7.19, 10.7], [1.47, 2.91, 2.13], [0.06, 4.05, 9.26], [8.54, 4.37, 7.62], [4.91, 5.36, 9.63], [10.81, 10.33, 9.78], [2.15, 7.35, 9.43], [3.16, 3.72, 9.83], [9.74, 4.17, 9.87], [9.52, 5.27, 7.13], [5.06, 8.27, 1.34], [5.69, 0.14, 0.11], [3.63, 4.91, 9.25], [5.68, 7.76, 5.65], [3.78, 1.55, 2.0], [10.7, 6.75, 4.0], [9.95, 5.95, 3.05], [3.96, 7.12, 7.23], [0.75, 0.39, 10.03], [6.85, 7.95, 3.33], [7.79, 8.65, 2.33], [2.01, 7.42, 4.87], [8.52, 10.49, 3.94], [6.65, 1.96, 4.48], [1.84, 6.84, 2.48], [7.9, 9.82, 8.67], [8.49, 9.91, 2.64], [6.63, 1.62, 5.87], [7.06, 2.41, 7.0], [8.41, 4.3, 9.16], [8.65, 5.04, 4.87], [4.12, 2.82, 10.31], [8.91, 5.15, 3.49], [8.46, 0.48, 0.51], [5.65, 4.6, 10.63], [1.0, 1.62, 2.39], [4.49, 0.12, 10.37], [6.41, 8.47, 4.53], [0.96, 3.88, 1.11]], "Si": [[1.4, 3.25, 10.27], [3.45, 2.75, 5.36], [10.0, 4.11, 0.83], [6.79, 10.3, 4.66], [10.08, 1.26, 2.53], [9.74, 10.08, 8.18], [2.89, 8.57, 8.15], [6.73, 5.36, 1.03], [2.34, 10.71, 5.19], [4.21, 0.57, 6.36], [6.77, 8.43, 0.64], [3.49, 6.08, 3.16], [1.41, 8.63, 6.14], [1.62, 8.4, 1.26], [0.81, 1.25, 6.21], [9.11, 7.45, 1.06], [3.2, 3.16, 3.0], [1.29, 3.47, 5.87], [7.89, 3.86, 2.57], [6.57, 10.91, 7.94], [2.49, 0.38, 2.82], [2.58, 5.98, 8.17], [5.56, 6.79, 2.45], [7.94, 8.06, 7.83], [7.34, 10.29, 10.43], [7.58, 6.22, 9.32], [1.1, 5.83, 1.09], [0.38, 4.85, 7.62], [3.33, 1.32, 0.13], [7.3, 2.69, 9.89], [5.52, 0.96, 1.91], [10.42, 9.45, 0.57], [4.35, 10.46, 8.58]]}}, "density": {"method": "It's an input.", "g_per_cm3": 2.21}, "pressure": {"method": "The static pressure at that density, in r²SCAN+rVV10 by our DFT code.", "known_error": "It was within 1.5 GPa of VASP's in 19 films. It depends on the quench, and isn't a prediction of a deposited film's stress.", "gpa": -5.5}, "thermal_conductivity": {"method": "Calculated by the harmonic theory of Allen and Feldman, in r²SCAN+rVV10 without spin, by our plane-wave PAW DFT code. That relaxed the cell's atoms again at its volume, to 0.003 eV/Å, and found its force constants by perturbation theory, at 500 eV and the k-point (¼, ¼, ¼). They were interpolated to 4×4×4 wavevectors. The long-ranged forces of the Born charges are left out in this cell, where the filled and empty levels at that k-point, which may be a defect's, lie within 0.5 eV, and the levels there are smeared by 0.05 eV. A mode's diffusivity sums its couplings to the others by the heat flux, and we gave that sum's delta function a Gaussian's standard deviation of 1.8 meV, which is four spacings of the lower half of the modes. The modes have Bose–Einstein statistics, and the structure is frozen at every temperature. Anharmonicity, the long free paths of sound waves, any electrons' heat and a film's interfaces are left out.", "known_error": "It failed its check, and can read far too low. For 17 films of silicon nitride, silicon and carbon at room temperature, it gave a median 0.7 of the measured value, and 0.4 to 1.0 for eight in ten. It told them apart no better than one constant does. Hydrogenated silicon came out at a third of the measured value, and a bulk diamond-like carbon at under a tenth. Three carbon films read 0.8 to 1.5 at room temperature, and 0.4 to 0.9 at 100 K.", "cautions": ["Some of these results are doubtful; see the notes after them."], "at_300_k_w_per_m_k": 1.0, "along_x_y_and_z_at_300_k_w_per_m_k": [0.993, 0.9, 1.11], "by_temperature_w_per_m_k": {"100 K": 0.415, "150 K": 0.647, "200 K": 0.812, "250 K": 0.924, "300 K": 1.0, "400 K": 1.1, "500 K": 1.15, "600 K": 1.18}, "notes_on_the_results": {"cautions": ["In this cell, halving or doubling the Gaussian changes the value at 100 K by 12%."]}}, "notes_on_the_results": {"remarks": ["1 of the 6 melts ended with crystallites or stacked layers, and is left out.", "One melt gave no relaxation. The relaxation stalled."]}, "run_times": ["r²SCAN+rVV10 relaxation, perturbation theory and Allen–Feldman sums in our DFT code (100 atoms): 477 s on 16 vCPUs (AMD EPYC)."]}